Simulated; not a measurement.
{"formula": "Y6GeP2S3", "space_group": "C2/m", "property": "plasma frequency and Fermi velocity", "method": {"name": "r²SCAN", "program": "The DFT code and BoltzTraP2 26.3.1", "known_error": "In our tests on 28 metals, its plasma frequencies missed the measured ones by 13% in the median and were mostly too high, most of all in the magnets Fe and FeSn, at 1.7 and 2.6 times the measured."}, "notes": ["BoltzTraP2 interpolated the bands from 614 irreducible k-points. The sums over the Fermi surface are at 300 K, without spin–orbit coupling. The plasma frequency is Drude's, unscreened. All electrons are taken to have one mean free path λ, which isn't calculated. Correlations that make electrons heavier are left out."], "values": {"plasma_frequency_eV": 4.23, "rms_fermi_velocity_1e5_m_per_s": 7.84, "resistivity_times_mean_free_path_1e-16_ohm_m2": 22.2, "lowest_plasma_frequency_eV": 4.08, "highest_plasma_frequency_eV": 4.33, "resistivity_times_mean_free_path_along_best_axis_1e-16_ohm_m2": 20.9, "resistivity_times_mean_free_path_along_worst_axis_1e-16_ohm_m2": 24.4}, "structure": {"cell": {"a": 17.423, "b": 3.997, "c": 7.994, "beta": 103.2}, "sites": [["Y", "4i", 0.1655, 0, 0.0884], ["Y", "4i", 0.1689, 0, 0.5783], ["Y", "4i", 0.4985, 0, 0.7515], ["Ge", "2a", 0, 0, 0], ["P", "4i", 0.3326, 0, 0.6652], ["S", "2c", 0, 0, 0.5], ["S", "4i", 0.3325, 0, 0.1679]], "relaxed_in": "r²SCAN", "starting_structure": "a calculated one from the Alexandria database"}, "ground_state": {"method": "r²SCAN", "program": "dft", "energy_above_hull_meV_per_atom": 11, "magnetic_order": "none"}, "notes_on_the_results": {"notes": ["The plasma frequency is 4.33 eV at 26° from [101], 4.27 along b and 4.08 at 16° from [10−1], with a root mean square of 4.23. On their own k-mesh, these sums have 0.25 states per eV and atom at the Fermi level.", "The resistivity times λ is 20.9 × 10⁻¹⁶ Ω m² along b, 21.6 at 18° from the normal to the ab plane and 24.4 at 18° from a, with a harmonic mean of 22.2."]}, "run_times": {"this_property": ["r²SCAN single point with band energies, 5 runs (12 atoms, 200 k-points): from 10 s (bands at 82 k-points) to 23 s (bands at 614 k-points) on 16 vCPUs (AMD EPYC), summing to 86 s.", "BoltzTraP2, band interpolation and Boltzmann transport, 3 runs (12 atoms, 3 bands): from 4 s (82 irreducible k-points) to 5 s (614 irreducible k-points) on 4 vCPUs (AMD EPYC), summing to 14 s.", "Together these used 24 vCPU-minutes."]}}